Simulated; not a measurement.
{"material": "amorphous SiO₂/largely crystalline HfO₂ with an oxide layer of 50% Ca and 50% Ce, at 10.9×10¹⁴ cations/cm²", "family": "thinner and thicker dipole layers between amorphous silica and largely crystalline hafnia", "design": {"dopant": "Ca", "codopant": "Ce", "share": 50, "cations": 12}, "added_cations_1e14_per_cm2": {"Ca": 5.44, "Ce": 5.44}, "method": "Learned potentials made this structure. NEP89 quenched the two films, and PET-MAD relaxed them, and then, with every mass set to 25 u, melted the middle of the stack at 5000 K, held it at 3200 K for 4.5 ps, cooled it to 1400 K in 9 ps and then to 100 K, and relaxed it. r²SCAN at 500 eV (PAW, Γ point, dipole correction) then relaxed it for up to 12 steps, towards 0.12 eV/Å. Atoms tagged 0 stayed where the potentials put them, and those tagged 2 moved as one body. The undoped stacks' and crystalline oxides' values were calculated beforehand in the DFT code, with the same PAW files. A threshold shift is the vacuum step of a blank, which is the same stack with a layer of HfO₂, less this stack's. The blank's layer has as many cations as this one. What HSE06 adds to the blank is taken from a blank with eight. No cell was tested for whether bonds still join the silica to the hafnia.", "check_against_measurements": "At this dose the method failed its check. With La, Al and Y, mean shifts from the blank were 0.37 V off, where predicting no shift gives 0.29, though the three came out in the measured order. From the stack with no layer, which wasn't the check's zero, they were 0.20 V off. The measured values were interpolated or scaled from other doses, and the other elements and quantities are unchecked at this one. No measured shift was compared for Ca. No measured shift was compared for Ce.", "limits": "There is no silicon channel, gate metal or fixed charge, and the layer was put at the interface by hand. The potentials have no explicit long-range electrostatics. PET-MAD's energies favour large dipoles more than r²SCAN's do, so it probably exaggerates differences between layers. The slab's free faces can set its gap. The melt's height is fixed by an assumed volume for each oxide, which the added thickness mostly repeats.", "note": "This is one small glass. Its step scatters from glass to glass by 0.6 to 1.2 V, depending on the layer, so only the mean of many is a prediction. A state's shares are as the DFT code divides it among the atoms, and another division would give other shares.", "zero_of_the_shifts": "The blank only adds HfO₂ to HfO₂, which should shift nothing, yet its vacuum step lies 0.41 ± 0.05 V from that of the stack with no layer, for an unknown cause. So the zero of these shifts is unsure by about that much, and those from the blank were mostly more negative than the measured ones.", "threshold_shift_of_all_cells_V": {"mean": -0.842, "standard_error": 0.06, "cells": 122, "mean_from_the_stack_with_no_layer": -0.416}, "r2SCAN": {"vacuum_step_hafnia_less_silica_eV": -1.657, "slab_gap_eV": 1.862, "highest_filled_state_shares": {"O": 0.88, "Si": 0.03, "Hf": 0.0, "Ca": 0.01, "Ce": 0.08}, "lowest_empty_state_shares": {"O": 0.03, "Si": 0.0, "Hf": 0.0, "Ca": 0.0, "Ce": 0.97}, "threshold_shift_V": 0.912, "largest_force_left_eV_per_angstrom": 0.563, "dopants": {"Ca": {"effective_coordination_number": 5.09, "oxygen_bond_angstrom": 2.344, "share_of_its_oxygens_on_Si": 0.41, "share_of_its_oxygens_on_Hf": 0.48}, "Ce": {"effective_coordination_number": 4.69, "oxygen_bond_angstrom": 2.21, "share_of_its_oxygens_on_Si": 0.48, "share_of_its_oxygens_on_Hf": 0.24}}, "Si_O_Si_bridges": 39, "oxygens_on_one_Si": 18, "O_O_bonds": 0}, "structure_from_the_learned_potentials": {"cell_angstrom": [10.5, 10.5, 30.0], "elements": "O O O Si O Si O Si O O O Si Si O Si O Si O O Si O O O Si Si O O O Si Si O Si O Si O Si O Si O Si O O Si O Si O O O O Si O O O O O O O O O O Si O Si O Si O O O O O Si O Hf Hf O Hf O O O O O O Hf O Hf Hf O Hf O Hf O O O O O Hf Hf Hf O O Hf O Hf O O O O Hf Hf O O O Hf O O O Hf O O Hf O O O Hf O O O O O O Hf O Hf O O O Hf O O Hf O O Hf O O Ca O O Ca Ce O Ce Ca O Ce O Ca O Ce Ce O O O O Ca O O O O O O Ce O Ca", "tags": "111010011010001111101001000000111001010101100100101101010011110010001110222112122122121111221112111212121121212122121122212221212111212212121221111111111111111111111111111111", "positions_angstrom": [[2.612, 5.852, 9.903], [0.787, 9.682, 14.723], [4.714, 0.466, 9.852], [3.048, 6.274, 8.428], [5.783, 5.906, 9.952], [3.704, 4.766, 5.963], [3.866, 1.414, 7.474], [2.695, 8.792, 11.441], [5.658, 10.0, 12.279], [5.513, 8.206, 5.348], [6.599, 4.8, 12.208], [8.765, 9.824, 6.281], [5.03, 0.634, 8.29], [2.208, 0.648, 5.525], [9.417, 9.277, 11.371], [2.525, 9.88, 12.631], [5.639, 7.237, 8.997], [1.622, 7.56, 11.793], [8.449, 1.525, 9.842], [8.962, 6.721, 6.472], [2.906, 5.392, 12.516], [8.94, 5.704, 7.752], [10.147, 10.12, 5.437], [1.948, 6.023, 11.356], [7.987, 1.631, 8.268], [7.657, 6.452, 5.502], [0.04, 3.918, 8.909], [5.44, 9.821, 7.399], [5.764, 9.775, 5.792], [8.961, 4.293, 8.549], [7.854, 9.667, 11.114], [8.236, 5.806, 17.713], [0.526, 0.954, 9.515], [3.611, 1.467, 5.873], [2.461, 5.691, 5.36], [10.124, 4.647, 15.903], [8.666, 0.412, 7.471], [9.907, 1.394, 10.606], [1.766, 6.825, 7.607], [0.9, 9.885, 9.181], [6.324, 6.992, 7.546], [8.076, 4.531, 9.883], [1.972, 0.051, 14.013], [6.371, 1.542, 8.341], [6.106, 6.777, 5.94], [4.087, 8.005, 11.547], [8.414, 3.063, 7.619], [5.112, 5.533, 5.537], [2.232, 9.411, 10.0], [1.471, 6.856, 5.998], [6.715, 7.618, 12.431], [10.158, 9.061, 9.891], [4.819, 0.511, 5.197], [0.527, 4.177, 17.204], [8.879, 8.308, 6.877], [5.799, 3.276, 10.314], [3.632, 4.993, 7.584], [3.628, 3.132, 5.551], [0.513, 5.27, 11.244], [10.112, 2.834, 11.285], [6.482, 8.845, 11.432], [9.407, 5.86, 18.921], [1.202, 9.896, 5.943], [1.726, 8.403, 5.464], [6.606, 4.639, 10.592], [1.096, 9.805, 7.548], [4.09, 7.516, 8.627], [7.354, 10.024, 5.464], [1.302, 1.474, 13.622], [4.202, 7.702, 20.975], [0.624, 3.833, 10.463], [10.402, 6.494, 5.73], [4.07, 9.42, 24.369], [9.327, 9.416, 24.381], [5.217, 0.667, 24.803], [3.039, 9.376, 20.704], [4.144, 4.095, 20.665], [0.291, 2.415, 22.985], [1.634, 0.644, 21.025], [5.542, 5.919, 22.984], [5.213, 4.17, 24.799], [4.433, 9.395, 19.034], [4.066, 5.917, 24.369], [8.073, 2.416, 22.798], [5.577, 0.582, 19.567], [1.408, 0.667, 23.267], [9.512, 4.154, 20.818], [0.398, 7.702, 19.38], [9.562, 2.403, 18.885], [8.308, 5.838, 20.797], [0.294, 9.417, 22.986], [8.068, 5.919, 22.798], [4.558, 6.158, 19.034], [7.001, 4.239, 21.02], [1.664, 4.161, 21.111], [1.403, 7.666, 23.263], [8.029, 2.348, 17.115], [3.078, 2.418, 20.667], [3.529, 4.076, 17.392], [2.777, 0.672, 24.742], [0.418, 0.695, 19.322], [10.47, 7.662, 24.797], [3.144, 5.879, 20.611], [5.213, 7.668, 24.8], [7.255, 7.029, 18.123], [8.7, 0.68, 16.393], [8.031, 0.668, 24.76], [5.621, 7.755, 19.447], [4.068, 2.417, 24.371], [6.908, 0.692, 21.171], [2.816, 5.914, 22.78], [9.412, 7.65, 20.82], [1.404, 4.165, 23.264], [2.822, 9.428, 22.782], [6.308, 2.23, 16.081], [5.548, 9.42, 22.99], [8.244, 2.445, 20.598], [6.974, 2.029, 18.973], [2.773, 4.169, 24.738], [9.325, 2.413, 24.381], [0.288, 5.914, 22.981], [6.893, 7.506, 21.041], [8.028, 7.668, 24.755], [6.658, 4.168, 23.28], [10.47, 4.164, 24.799], [1.643, 2.518, 19.185], [2.82, 2.415, 22.781], [0.339, 7.937, 17.341], [2.774, 7.669, 24.732], [9.423, 0.759, 20.859], [8.361, 9.494, 20.679], [1.574, 5.952, 19.245], [9.322, 5.914, 24.38], [2.828, 3.315, 14.939], [8.027, 4.167, 24.754], [8.077, 9.425, 22.799], [0.443, 4.189, 19.337], [10.474, 0.664, 24.802], [1.655, 7.722, 21.128], [6.662, 0.669, 23.284], [4.206, 0.626, 21.046], [5.547, 2.418, 22.991], [6.658, 7.668, 23.281], [9.661, 9.516, 19.081], [9.103, 3.371, 15.554], [5.386, 4.019, 18.741], [7.315, 1.513, 13.413], [4.208, 1.917, 18.857], [2.867, 5.445, 15.707], [5.781, 0.417, 14.648], [9.038, 5.891, 16.308], [5.039, 6.433, 12.877], [0.478, 7.43, 13.972], [6.193, 8.447, 9.868], [1.993, 9.102, 16.692], [6.413, 9.454, 15.708], [6.566, 3.633, 14.224], [5.048, 5.404, 14.574], [2.68, 2.364, 16.975], [6.08, 1.432, 11.294], [7.502, 4.389, 17.823], [9.906, 0.325, 11.821], [2.083, 3.234, 10.785], [9.614, 8.272, 12.538], [9.546, 1.145, 14.242], [3.186, 0.225, 15.133], [1.715, 9.318, 19.148], [1.222, 0.692, 17.376], [4.737, 2.183, 12.96], [2.582, 7.643, 15.444], [0.573, 5.263, 14.779], [2.745, 3.034, 12.899], [6.972, 9.518, 19.173], [8.263, 9.133, 17.167]]}, "structure_after_r2SCAN": {"cell_angstrom": [10.5, 10.5, 30.0], "elements": "O O O Si O Si O Si O O O Si Si O Si O Si O O Si O O O Si Si O O O Si Si O Si O Si O Si O Si O Si O O Si O Si O O O O Si O O O O O O O O O O Si O Si O Si O O O O O Si O Hf Hf O Hf O O O O O O Hf O Hf Hf O Hf O Hf O O O O O Hf Hf Hf O O Hf O Hf O O O O Hf Hf O O O Hf O O O Hf O O Hf O O O Hf O O O O O O Hf O Hf O O O Hf O O Hf O O Hf O O Ca O O Ca Ce O Ce Ca O Ce O Ca O Ce Ce O O O O Ca O O O O O O Ce O Ca", "tags": "111010011010001111101001000000111001010101100100101101010011110010001110222112122122121111221112111212121121212122121122212221212111212212121221111111111111111111111111111111", "positions_angstrom": [[2.632, 5.82, 9.882], [1.151, 9.33, 14.415], [4.712, 0.408, 9.833], [3.048, 6.274, 8.428], [5.76, 5.829, 9.821], [3.704, 4.766, 5.963], [3.866, 1.414, 7.474], [2.813, 8.753, 11.328], [5.668, 9.985, 12.245], [5.513, 8.206, 5.348], [6.592, 4.92, 12.168], [8.765, 9.824, 6.281], [5.03, 0.634, 8.29], [2.208, 0.648, 5.525], [9.402, 9.201, 11.3], [2.642, 10.046, 12.301], [5.632, 7.201, 8.984], [1.759, 7.528, 11.808], [8.504, 1.508, 9.818], [8.962, 6.721, 6.472], [3.056, 5.315, 12.438], [8.94, 5.704, 7.752], [10.147, 10.12, 5.437], [2.057, 5.982, 11.355], [7.987, 1.631, 8.268], [7.657, 6.452, 5.502], [0.04, 3.918, 8.909], [5.44, 9.821, 7.399], [5.764, 9.775, 5.792], [8.961, 4.293, 8.549], [7.84, 9.593, 11.11], [8.322, 5.483, 17.086], [0.612, 0.89, 9.508], [3.611, 1.467, 5.873], [2.461, 5.691, 5.36], [10.166, 4.315, 15.3], [8.666, 0.412, 7.471], [9.975, 1.35, 10.546], [1.766, 6.825, 7.607], [0.929, 9.81, 9.156], [6.324, 6.992, 7.546], [8.081, 4.495, 9.896], [2.115, -0.045, 13.78], [6.371, 1.542, 8.341], [6.106, 6.777, 5.94], [4.205, 7.995, 11.529], [8.414, 3.063, 7.619], [5.112, 5.533, 5.537], [2.266, 9.245, 9.874], [1.471, 6.856, 5.998], [6.701, 7.634, 12.551], [10.163, 9.003, 9.838], [4.819, 0.511, 5.197], [0.527, 3.794, 16.598], [8.879, 8.308, 6.877], [5.81, 3.267, 10.349], [3.632, 4.993, 7.584], [3.628, 3.132, 5.551], [0.603, 5.238, 11.27], [10.201, 2.77, 11.272], [6.437, 8.761, 11.446], [9.519, 5.543, 18.245], [1.202, 9.896, 5.943], [1.726, 8.403, 5.464], [6.582, 4.664, 10.585], [1.096, 9.805, 7.548], [4.09, 7.516, 8.627], [7.354, 10.024, 5.464], [1.412, 1.413, 13.686], [4.307, 7.236, 20.292], [0.656, 3.83, 10.436], [10.402, 6.494, 5.73], [4.181, 8.958, 23.684], [9.438, 8.953, 23.696], [5.328, 0.205, 24.118], [3.127, 8.931, 20.052], [4.288, 3.618, 19.972], [0.402, 1.953, 22.3], [1.736, 0.173, 20.394], [5.653, 5.457, 22.299], [5.324, 3.708, 24.113], [4.446, 8.946, 18.337], [4.177, 5.454, 23.684], [8.184, 1.953, 22.113], [5.633, 0.146, 18.895], [1.519, 0.205, 22.582], [9.616, 3.72, 20.105], [0.53, 7.249, 18.704], [9.565, 1.924, 18.202], [8.395, 5.385, 20.122], [0.405, 8.955, 22.301], [8.179, 5.457, 22.113], [4.621, 5.733, 18.291], [7.121, 3.777, 20.399], [1.808, 3.705, 20.435], [1.514, 7.204, 22.578], [8.088, 2.04, 16.615], [3.161, 1.967, 19.974], [3.185, 3.691, 17.281], [2.888, 0.21, 24.057], [0.493, 0.194, 18.684], [10.581, 7.199, 24.111], [3.276, 5.381, 19.925], [5.324, 7.205, 24.115], [7.316, 6.686, 17.432], [8.42, 0.362, 15.67], [8.142, 0.205, 24.075], [5.671, 7.322, 18.752], [4.178, 1.954, 23.686], [6.994, 0.24, 20.495], [2.927, 5.452, 22.095], [9.531, 7.199, 20.18], [1.515, 3.703, 22.579], [2.933, 8.966, 22.096], [6.247, 2.144, 15.788], [5.659, 8.958, 22.305], [8.31, 1.985, 19.954], [6.987, 1.656, 18.39], [2.884, 3.706, 24.052], [9.436, 1.951, 23.696], [0.399, 5.452, 22.296], [6.993, 7.05, 20.326], [8.139, 7.206, 24.07], [6.769, 3.706, 22.595], [10.581, 3.702, 24.114], [1.603, 1.993, 18.606], [2.931, 1.953, 22.095], [0.997, 7.283, 16.645], [2.885, 7.207, 24.047], [9.494, 0.244, 20.152], [8.444, 8.983, 19.982], [1.664, 5.493, 18.629], [9.433, 5.451, 23.695], [3.066, 3.293, 14.678], [8.138, 3.704, 24.069], [8.188, 8.963, 22.114], [0.565, 3.747, 18.686], [10.585, 0.202, 24.116], [1.755, 7.278, 20.438], [6.773, 0.206, 22.599], [4.304, 0.177, 20.387], [5.658, 1.955, 22.306], [6.768, 7.206, 22.596], [9.708, 8.967, 18.303], [9.116, 3.068, 15.012], [5.393, 3.55, 17.91], [7.403, 1.483, 13.076], [4.213, 1.404, 18.146], [2.764, 5.287, 15.746], [5.887, 0.324, 14.399], [9.093, 5.587, 15.663], [4.998, 6.546, 13.216], [0.434, 7.212, 13.833], [6.232, 8.371, 9.875], [2.475, 8.783, 16.252], [6.132, 9.238, 15.509], [6.628, 3.591, 13.959], [5.174, 5.21, 14.669], [2.607, 2.006, 16.362], [6.211, 1.368, 11.152], [7.629, 4.061, 17.302], [9.937, 0.246, 11.727], [2.126, 3.219, 10.635], [9.623, 8.223, 12.489], [9.59, 1.116, 13.821], [3.384, 0.108, 14.856], [1.754, 8.939, 18.544], [1.232, 0.235, 16.758], [4.861, 2.097, 12.87], [3.217, 7.383, 14.888], [0.672, 4.945, 14.248], [2.948, 2.965, 12.652], [7.005, 9.09, 18.523], [8.094, 8.798, 16.503]]}, "run_times": ["melt and quench of 2 cells with the learned potential PET-MAD, 64 runs (174 atoms): 2,897 to 6,172 s each on 4 vCPUs (AMD EPYC, Intel Xeon).", "r²SCAN relaxation, 128 runs (174 atoms): 492 to 6,508 s each on 16 vCPUs (AMD EPYC, Intel Xeon).", "HSE06 single point, 3 runs (174 atoms): 1,021 to 1,399 s each on 16 vCPUs (Intel Xeon)."]}